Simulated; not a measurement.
{"formula": "CaSc2", "space_group": "P4/nmm", "property": "optical response and colour of a metal", "method": {"name": "r²SCAN", "program": "dft", "known_error": "In our tests on 21 metals, its reflectance near 633 nm missed the measured one by 4 percentage points in the median, but by 19 to 28 in copper, TiN and AuAl₂, and in an earlier test by 38 in VN."}, "notes": ["The spectrum is that of independent particles, without local fields or spin–orbit coupling. The free electrons' damping isn't calculated, but taken as 0.1 eV. The transitions between bands are smeared by 0.1 eV, and their lifetimes, which would smooth peaks and dips, are left out.", "A reflectance is a flat surface's at normal incidence, and the colour is that of its mirror reflection in daylight. They and ε are means over polarisations. The film is free-standing and has that mean ε, and the sunlight is AM1.5G. The sphere is far smaller than the wavelength, and a value for a range is a mean over photon energy. The dip is the lowest clear local minimum from 390 to 750 nm, and its place is only rough.", "These are the figures of the magnetic order that is given, and can change much with that order. The plasma energy and colour can be far off if the moments are false.", "The lowest plasmon is taken as the first energy at which ε₁ rises through zero with an ε₂ under 2, or under 5 if that zero is sharp. The strongest peak of energy loss can lie far higher. Over 8 eV ε₁ often grazes zero, so the plasmon can be many eV wide, and another zero could have counted. Its energy hasn't been tested against measurement."], "caution": "The crystal's structure or ground state is in some doubt; see the notes after the results.", "structure": {"origin_choice": 2, "cell": {"a": 3.734, "c": 13.104}, "sites": [["Ca", "2c", 0.25, 0.25, 0.1141], ["Sc", "2c", 0.25, 0.25, 0.4358], ["Sc", "2c", 0.25, 0.25, 0.6972]], "relaxed_in": "r²SCAN", "starting_structure": "a calculated one from the Alexandria database"}, "values": {"unscreened_plasma_energy_of_free_electrons_eV": 1.82, "least_unscreened_plasma_energy_over_polarisations_eV": 1.28, "polarisation_of_plasmon_and_onset": "across c", "lowest_plasmon_eV": 11.15, "interband_onset_eV": null, "reflectance_percent": {"450 nm": 42, "550 nm": 59, "633 nm": 62, "650 nm": 62}, "permittivity_at_633_nm": {"ε1": -7.8, "ε2": 12}, "dip_in_reflectance": {"wavelength_nm": 400, "reflectance_percent": 34}, "interband_ε2": {"0.5 eV": 60, "0.75 eV": 50, "1 eV": 45, "1.25 eV": 24, "1.5 eV": 19, "2 eV": 11, "3 eV": 5.3, "5 eV": 3.2}, "plasmonic_quality_−ε1/ε2_at_633_nm": 0.66, "colour_CIELAB": {"L*": 81, "a*": -1, "b*": 16, "C*": 16}, "sunlight_absorbed_by_an_opaque_piece_percent": 41, "daylight_through_a_10_nm_film_percent": 44, "width_of_hyperbolic_range_eV": 0.0, "absorption_of_a_small_sphere_in_water_um2_per_um3": {"400 to 700 nm": 35, "700 to 1350 nm": 6.3}, "mean_interband_ε2_from_800_to_2500_nm": 39}, "ground_state": {"method": "r²SCAN", "program": "dft", "energy_above_hull_meV_per_atom": 111, "magnetic_order": "ferromagnetic"}, "notes_on_the_results": {"notes": ["The free electrons' plasma energy is 1.82 eV (2.0 across c and 1.3 along c). The plasmon is given for light polarised across c, where the crystal conducts best. That polarisation's ε₁ first rises through zero at 0.23 eV, but with an ε₂ of 71 that is too damped to count as a plasmon. The lowest zero that is sharp, or has little loss, is the plasmon at 11.15 eV.", "Up to 8 eV, the mean ε₂ of the transitions between bands has local peaks of 63 at 0.6 eV, 6.9 at 3.4 eV, 5.4 at 6.3 eV and 2.3 at 7.6 eV. For light polarised across c, the ε₂ of the transitions between bands is already over 1 at 0.3 eV, the lowest energy that is looked at, so no onset is given. A clear window, in which it stays under 1 just above the plasmon, is looked for only where the plasmon lies under 5 eV.", "Between 0.5 and 5 eV, a small sphere of it in water absorbs with its most prominent peak at 4.13 eV, where its cross-section for each volume is 99 μm² per μm³ and ε is −1.9 + 3.6i for the polarisation that absorbs most. The sphere's plasmon needs ε₁ near −3.5 and a small ε₂.", "From 4.88 eV to 5.62 eV, ε₁ is negative for one polarisation and positive for another, and that is the widest of several such stretches. But to count as hyperbolic it has to be larger in size than ε₂ in both, and no such range is 0.05 eV wide. Within that stretch it comes nearest at 5.06 eV, where ε is −0.53 + 3.3i across c and 0.47 + 2.8i along c.", "The remaining notes are on the crystal's structure and ground state.", "DFT often gives a metal weak moments that the real one lacks, so this one's may not be real."]}, "run_times": {"this_property": ["r²SCAN single point with independent-particle optics (6 atoms, 484 k-points, 242-point k-mesh for the optics, 114 bands, k·p interpolation between the k-points, spin-polarised): 2.4 min on 4 vCPUs (Intel Xeon)."]}}